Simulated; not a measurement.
{"material": "amorphous SiO₂/largely crystalline HfO₂ with an oxide layer of 75% Li and 25% Pb", "family": "dipole layers between amorphous silica and largely crystalline hafnia", "design": {"dopant": "Li", "codopant": "Pb", "share": 25}, "added_cations_1e14_per_cm2": {"Li": 5.44, "Pb": 1.81}, "method": "Learned potentials made this structure. NEP89 quenched the two films, and PET-MAD relaxed them, and then, with every mass set to 25 u, melted the middle of the stack at 5000 K, held it at 3200 K for 4.5 ps, cooled it to 1400 K in 9 ps and then to 100 K, and relaxed it. r²SCAN at 500 eV (PAW, Γ point, dipole correction) then relaxed it for up to 12 steps, towards 0.12 eV/Å. Atoms tagged 0 stayed where the potentials put them, and those tagged 2 moved as one body. The undoped stacks' and crystalline oxides' values were calculated beforehand in the DFT code, with the same PAW files. A threshold shift is the vacuum step of a blank, which is the same stack with a layer of HfO₂, less this stack's.", "check_against_measurements": "This method missed its check: for six elements, differences between mean shifts were 0.32 V off, where 0.25 was allowed and predicting no change gives 0.44. That supports a large change's direction, and not its size. The other quantities are unchecked. No measured shift was compared for Li. No measured shift was compared for Pb.", "limits": "There is no silicon channel, gate metal or fixed charge, and the layer was put at the interface by hand. The potentials have no explicit long-range electrostatics. PET-MAD's energies favour large dipoles more than r²SCAN's do, so it probably exaggerates differences between layers. The slab's free faces can set its gap. The melt's height is fixed by an assumed volume for each oxide, which the added thickness mostly repeats.", "note": "This is one small glass. Its step scatters from glass to glass by 0.6 to 1.2 V, depending on the layer, so only the mean of many is a prediction. A state's shares are as the DFT code divides it among the atoms, and another division would give other shares.", "zero_of_the_shifts": "The blank only adds HfO₂ to HfO₂, which should shift nothing, yet its vacuum step lies 0.26 ± 0.05 V from that of the stack with no layer, for an unknown cause. So the zero of these shifts is unsure by about that much, and those from the blank were mostly more negative than the measured ones.", "threshold_shift_of_all_cells_V": {"mean": -0.996, "standard_error": 0.079, "cells": 126, "mean_from_the_stack_with_no_layer": -0.726}, "r2SCAN": {"vacuum_step_hafnia_less_silica_eV": -0.396, "slab_gap_eV": 4.206, "highest_filled_state_shares": {"O": 0.77, "Si": 0.01, "Hf": 0.04, "Li": 0.0, "Pb": 0.18}, "lowest_empty_state_shares": {"O": 0.41, "Si": 0.01, "Hf": 0.47, "Li": 0.02, "Pb": 0.08}, "threshold_shift_V": -1.227, "largest_force_left_eV_per_angstrom": 0.118, "dopants": {"Li": {"effective_coordination_number": 2.56, "oxygen_bond_angstrom": 1.917, "share_of_its_oxygens_on_Si": 0.85, "share_of_its_oxygens_on_Hf": 0.23}, "Pb": {"effective_coordination_number": 3.99, "oxygen_bond_angstrom": 2.392, "share_of_its_oxygens_on_Si": 0.38, "share_of_its_oxygens_on_Hf": 0.88}}, "Si_O_Si_bridges": 40, "oxygens_on_one_Si": 16, "O_O_bonds": 0}, "structure_from_the_learned_potentials": {"cell_angstrom": [10.5, 10.5, 28.0], "elements": "O Si O Si O O O Si Si Si Si O O O O O O O Si O O O O O O O O Si Si O O O Si Si Si Si O O O O O Si O Si Si O O Si O O O Si Si Si O O Si O O O O O O O O O O Si Si O O Si O O O O Hf O Hf O Hf O O O O O O O Hf O O O O Hf O Hf Hf Hf Hf Hf O O O O O O O O Hf Hf O O O O O O O O Hf Hf O O Hf O Hf O O Hf O Hf O Hf O O Hf O Hf O Hf Hf O Hf O O Li O Li Pb Li O Pb Li Li O O O Li", "tags": "1110001101110111100011001101110100101100111100011110000000010000010000011221121111111212211212212211222212111121112221121222222221121121221211221111111111111", "positions_angstrom": [[5.621, 7.038, 14.34], [2.951, 1.741, 12.481], [7.235, 2.713, 10.211], [8.991, 2.382, 6.505], [5.299, 9.043, 7.404], [9.316, 6.219, 5.419], [1.898, 0.562, 12.934], [8.545, 2.325, 11.18], [4.609, 7.704, 7.987], [1.482, 6.196, 17.783], [4.779, 3.571, 15.311], [1.723, 10.087, 10.2], [9.418, 9.768, 7.766], [0.909, 8.715, 12.419], [6.951, 5.636, 9.86], [7.662, 8.238, 16.707], [4.27, 5.148, 9.761], [3.86, 3.095, 8.292], [1.38, 1.75, 6.864], [6.755, 5.609, 5.411], [4.449, 1.348, 13.023], [5.038, 7.613, 9.603], [10.026, 8.776, 5.418], [5.055, 3.831, 6.152], [4.893, 4.529, 13.99], [8.762, 0.931, 10.201], [8.08, 2.36, 7.859], [5.455, 6.116, 10.272], [0.321, 4.611, 10.594], [0.566, 5.306, 12.016], [10.437, 7.407, 7.616], [9.935, 3.203, 11.058], [5.292, 5.45, 6.085], [2.692, 6.386, 6.436], [2.572, 0.793, 9.589], [8.342, 5.941, 9.044], [5.383, 6.191, 11.87], [9.695, 5.447, 9.754], [0.071, 2.704, 6.777], [8.96, 0.892, 5.8], [1.732, 4.29, 9.772], [1.0, 9.903, 13.598], [1.687, 9.442, 15.001], [1.214, 8.655, 10.769], [9.948, 10.167, 6.268], [8.339, 5.241, 7.604], [8.464, 3.611, 5.586], [7.606, 1.51, 9.137], [8.038, 2.029, 12.662], [2.102, 7.424, 10.436], [2.313, 3.114, 12.943], [4.161, 2.634, 6.77], [5.199, 0.071, 7.919], [8.218, 5.172, 5.985], [0.951, 0.298, 6.266], [2.693, 2.35, 6.098], [10.4, 7.28, 5.986], [2.547, 5.174, 7.529], [3.906, 0.121, 8.897], [10.172, 8.624, 10.106], [8.208, 7.57, 8.885], [5.4, 6.366, 7.452], [3.919, 6.022, 5.402], [6.625, 0.3, 8.626], [1.715, 1.569, 8.427], [3.023, 1.718, 10.818], [4.995, 1.237, 6.793], [9.597, 8.398, 8.616], [3.162, 4.442, 8.857], [3.12, 7.67, 7.33], [1.366, 6.71, 5.584], [4.757, 6.058, 13.392], [1.987, 7.652, 17.202], [1.884, 9.772, 22.594], [1.884, 6.274, 22.598], [9.94, 10.266, 13.891], [4.47, 4.524, 18.528], [1.882, 2.771, 22.595], [6.545, 9.841, 17.288], [2.933, 5.867, 18.44], [3.973, 0.925, 18.483], [0.865, 4.837, 17.056], [8.388, 3.937, 16.639], [5.356, 6.324, 18.921], [5.357, 9.684, 18.971], [4.289, 4.524, 20.585], [5.961, 2.461, 15.09], [9.538, 4.529, 20.584], [3.034, 8.022, 22.17], [8.245, 2.722, 18.786], [8.055, 9.761, 18.756], [9.542, 8.021, 20.585], [0.173, 9.779, 18.897], [3.031, 1.022, 22.167], [6.809, 1.024, 20.781], [8.746, 9.132, 15.062], [0.448, 9.772, 21.065], [5.699, 6.273, 21.069], [3.956, 7.939, 18.44], [9.148, 8.104, 18.381], [9.535, 1.028, 20.582], [1.564, 4.524, 20.78], [9.575, 9.776, 22.533], [9.573, 2.776, 22.535], [10.046, 8.809, 16.647], [9.576, 6.273, 22.54], [5.404, 1.03, 17.146], [6.853, 10.086, 14.873], [1.366, 9.785, 17.067], [9.365, 4.442, 18.32], [6.813, 4.525, 20.779], [7.962, 0.913, 16.904], [3.192, 3.429, 15.695], [4.848, 8.537, 16.765], [4.285, 1.023, 20.585], [7.136, 6.273, 22.598], [4.326, 9.774, 22.542], [5.617, 2.858, 18.931], [6.899, 2.63, 17.187], [8.28, 1.024, 22.166], [2.849, 9.661, 18.585], [4.326, 6.271, 22.538], [8.285, 8.023, 22.169], [1.568, 8.023, 20.779], [3.031, 4.521, 22.169], [7.132, 2.775, 22.596], [6.816, 8.022, 20.781], [5.695, 2.775, 21.068], [7.134, 9.772, 22.595], [9.37, 0.997, 18.444], [3.06, 2.894, 18.51], [5.696, 9.772, 21.07], [0.311, 2.812, 18.81], [8.427, 6.21, 18.222], [0.446, 2.774, 21.066], [0.325, 6.45, 18.902], [8.283, 4.524, 22.168], [1.56, 1.023, 20.778], [1.66, 2.698, 17.122], [0.448, 6.274, 21.069], [5.424, 4.277, 16.696], [6.395, 0.968, 13.406], [4.29, 8.029, 20.588], [4.322, 2.773, 22.537], [2.735, 4.522, 13.999], [0.24, 1.123, 16.91], [8.384, 9.917, 11.399], [7.432, 6.142, 15.667], [5.529, 9.249, 10.835], [6.602, 10.135, 12.002], [4.265, 8.833, 14.598], [2.25, 6.276, 11.833], [0.544, 3.466, 12.805], [8.88, 7.456, 14.175], [2.669, 0.944, 16.897], [3.201, 6.403, 13.43], [10.269, 6.884, 12.954]]}, "structure_after_r2SCAN": {"cell_angstrom": [10.5, 10.5, 28.0], "elements": "O Si O Si O O O Si Si Si Si O O O O O O O Si O O O O O O O O Si Si O O O Si Si Si Si O O O O O Si O Si Si O O Si O O O Si Si Si O O Si O O O O O O O O O O Si Si O O Si O O O O Hf O Hf O Hf O O O O O O O Hf O O O O Hf O Hf Hf Hf Hf Hf O O O O O O O O Hf Hf O O O O O O O O Hf Hf O O Hf O Hf O O Hf O Hf O Hf O O Hf O Hf O Hf Hf O Hf O O Li O Li Pb Li O Pb Li Li O O O Li", "tags": "1110001101110111100011001101110100101100111100011110000000010000010000011221121111111212211212212211222212111121112221121222222221121121221211221111111111111", "positions_angstrom": [[5.715, 6.947, 14.293], [3.157, 1.696, 12.39], [7.303, 2.641, 10.249], [8.991, 2.382, 6.505], [5.299, 9.043, 7.404], [9.316, 6.219, 5.419], [2.288, 0.36, 12.74], [8.696, 2.275, 11.105], [4.609, 7.704, 7.987], [1.914, 6.16, 17.442], [5.178, 3.54, 15.035], [1.747, 10.062, 10.132], [9.418, 9.768, 7.766], [1.152, 8.566, 12.289], [6.95, 5.585, 9.803], [8.028, 8.203, 16.473], [4.267, 5.154, 9.772], [3.86, 3.095, 8.292], [1.38, 1.75, 6.864], [6.755, 5.609, 5.411], [4.708, 1.4, 12.821], [5.071, 7.618, 9.574], [10.026, 8.776, 5.418], [5.055, 3.831, 6.152], [5.209, 4.452, 13.687], [8.9, 0.922, 10.08], [8.08, 2.36, 7.859], [5.482, 6.119, 10.215], [0.358, 4.614, 10.543], [0.678, 5.265, 11.964], [10.437, 7.407, 7.616], [10.038, 3.19, 10.952], [5.292, 5.45, 6.085], [2.692, 6.386, 6.436], [2.585, 0.799, 9.569], [8.342, 5.941, 9.044], [5.515, 6.321, 11.79], [9.703, 5.474, 9.761], [0.071, 2.704, 6.777], [8.96, 0.892, 5.8], [1.749, 4.269, 9.728], [1.332, 9.778, 13.423], [2.072, 9.303, 14.778], [1.305, 8.588, 10.634], [9.948, 10.167, 6.268], [8.339, 5.241, 7.604], [8.464, 3.611, 5.586], [7.646, 1.477, 9.128], [8.316, 1.953, 12.611], [2.126, 7.343, 10.194], [2.395, 2.959, 12.98], [4.161, 2.634, 6.77], [5.199, 0.071, 7.919], [8.218, 5.172, 5.985], [0.951, 0.298, 6.266], [2.693, 2.35, 6.098], [10.4, 7.28, 5.986], [2.547, 5.174, 7.529], [3.906, 0.121, 8.897], [10.202, 8.616, 10.095], [8.208, 7.57, 8.885], [5.4, 6.366, 7.452], [3.919, 6.022, 5.402], [6.625, 0.3, 8.626], [1.715, 1.569, 8.427], [3.075, 1.774, 10.736], [4.995, 1.237, 6.793], [9.597, 8.398, 8.616], [3.162, 4.442, 8.857], [3.12, 7.67, 7.33], [1.366, 6.71, 5.584], [4.893, 6.008, 13.277], [2.433, 7.619, 16.894], [2.35, 9.762, 22.264], [2.351, 6.264, 22.268], [10.303, 10.239, 13.706], [4.892, 4.49, 18.204], [2.348, 2.762, 22.264], [6.957, 9.85, 17.014], [3.348, 5.814, 18.118], [4.385, 0.874, 18.182], [1.291, 4.812, 16.707], [8.82, 3.945, 16.308], [5.777, 6.304, 18.579], [5.778, 9.676, 18.67], [4.755, 4.514, 20.255], [6.352, 2.435, 14.808], [10.005, 4.52, 20.253], [3.501, 8.013, 21.84], [8.698, 2.716, 18.46], [8.488, 9.768, 18.462], [10.008, 8.012, 20.255], [0.597, 9.751, 18.583], [3.497, 1.012, 21.837], [7.276, 1.015, 20.451], [9.079, 9.104, 14.844], [0.915, 9.762, 20.735], [6.166, 6.264, 20.739], [4.367, 7.895, 18.145], [9.546, 8.076, 18.102], [10.002, 1.019, 20.252], [2.03, 4.514, 20.45], [10.041, 9.766, 22.203], [10.039, 2.766, 22.204], [10.442, 8.736, 16.365], [10.043, 6.264, 22.21], [5.827, 1.041, 16.866], [7.163, 10.036, 14.658], [1.779, 9.732, 16.812], [9.816, 4.433, 17.995], [7.28, 4.515, 20.449], [8.394, 0.899, 16.582], [3.618, 3.402, 15.484], [5.231, 8.59, 16.494], [4.751, 1.014, 20.254], [7.602, 6.264, 22.267], [4.792, 9.765, 22.212], [6.091, 2.884, 18.61], [7.349, 2.626, 16.882], [8.747, 1.014, 21.836], [3.263, 9.622, 18.318], [4.792, 6.261, 22.208], [8.751, 8.013, 21.839], [2.035, 8.013, 20.448], [3.498, 4.512, 21.838], [7.599, 2.766, 22.266], [7.282, 8.012, 20.45], [6.162, 2.765, 20.738], [7.601, 9.762, 22.265], [9.795, 0.975, 18.129], [3.504, 2.836, 18.211], [6.163, 9.763, 20.739], [0.76, 2.802, 18.49], [8.838, 6.173, 17.949], [0.912, 2.764, 20.735], [0.761, 6.424, 18.562], [8.749, 4.514, 21.838], [2.026, 1.013, 20.448], [2.091, 2.643, 16.83], [0.914, 6.265, 20.739], [5.87, 4.277, 16.371], [6.644, 0.921, 13.23], [4.757, 8.019, 20.257], [4.789, 2.763, 22.207], [2.931, 4.428, 13.892], [0.663, 1.082, 16.605], [8.72, 9.852, 11.3], [7.742, 6.112, 15.443], [5.845, 9.17, 10.7], [6.902, 10.111, 11.813], [4.646, 8.898, 14.388], [2.36, 6.246, 11.692], [0.671, 3.45, 12.757], [9.124, 7.467, 13.908], [3.089, 0.881, 16.59], [3.321, 6.218, 13.289], [10.509, 6.838, 12.836]]}, "run_times": ["melt and quench of 2 cells with the learned potential PET-MAD, 64 runs (157 atoms): 3,296 to 5,521 s each on 4 vCPUs (AMD EPYC, Intel Xeon).", "r²SCAN relaxation, 126 runs (157 atoms): 100 to 691 s each on 16 vCPUs (AMD EPYC, Intel Xeon).", "HSE06 single point, 4 runs (157 atoms): 333 to 671 s each on 16 vCPUs (AMD EPYC, Intel Xeon)."]}